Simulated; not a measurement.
{"formula": "Mg2HgZnS4", "space_group": "I-42m", "property": "point defect", "of": {"defect": "Li on Zn's site"}, "method": {"name": "HSE06 supercell at one k-point, with the atoms held where r²SCAN left them after a search in PBEsol, and corrected for its size", "program": "VASP 6.6.1, with our DFT code for the band gap and the permittivities, and pydefect 0.10.1 for the correction"}, "notes": ["Charges from +1 to −1 were calculated, in a supercell of 48 atoms whose images lie 10.6 Å apart. There, at one mean-value k-point, away from Γ, VASP relaxed nine defect structures with PBEsol, and then, with r²SCAN, the best at each charge that the defect held. A relaxation stops, often at its first step in the second functional, once it is predicted to gain under 4 meV more in the first or 8 meV in the second, and that gain is counted. One that runs out of steps may have up to 50 meV left. The size correction (after Kumagai and Oba) uses a static permittivity of 9.2 to 9.3 by axis.", "VASP then ran HSE06 on three of the defect's structures and on the perfect cell, with the atoms held. Those are the states that were stable in r²SCAN or might become so, and the hybrid hasn't tested any other charge. The valence-band top is the perfect cell's highest level, moved by r²SCAN's step from its k-point to the true top, and the gap of 2.8 eV is HSE06's by our DFT code. These values leave out spin–orbit coupling, which hardly changes the ground state's gap.", "This Li has no valence electron left to give once the defect's charge is −1, so at +1 the further holes are on the host's atoms. Only the nearest neighbours are listed, so longer bonds may be left out.", "The remaining notes are on the crystal's structure and ground state.", "The gap in r²SCAN is typically 20 to 30% too narrow, by our tests."], "caution": "Some of these results are doubtful; see the notes after them.", "structure": {"cell": {"a": 5.691, "c": 11.155}, "sites": [["Mg", "4d", 0, 0.5, 0.25], ["Hg", "2a", 0, 0, 0], ["Zn", "2b", 0, 0, 0.5], ["S", "8i", 0.2326, 0.2326, 0.374]], "relaxed_in": "r²SCAN", "starting_structure": "a calculated one from the Alexandria database"}, "values": {"host_band_gap_eV": 2.79, "stable_charges": [1, -1], "transition_levels": [{"charges": "+1/-1", "above_valence_band_eV": 0.85, "below_conduction_band_eV": 1.94}]}, "ground_state": {"method": "r²SCAN", "program": "our DFT code", "energy_above_hull_meV_per_atom": 29, "magnetic_order": "none"}, "notes_on_the_results": {"notes": ["As the Fermi level rises through the gap, the defect's charge goes from +1 to −1. (+1/−1) lies 0.85 eV above the valence-band top and 1.94 eV below the conduction-band bottom. It takes more than one electron at once (negative U), and there the charge 0 lies 0.63 eV higher.", "Counting from the valence-band top, the study from r²SCAN's energies, in the same gap, has (+1/−1) at 0.76 eV.", "At a charge of −1, it has 4 S at 2.40 Å, where Zn had 4 S at 2.34 Å. At a charge of +1, it has 4 S at 2.29 to 2.41 Å, where Zn had 4 S at 2.34 Å, and lies 0.4 Å off the site, and 2 S atoms have moved 0.9 Å off their sites, and two S have formed a bond of 2.12 Å.", "HSE06 often makes so wide a gap too narrow, by a few tenths of an eV or, in the widest, by over 2 eV, so levels may lie further from one edge or both than is given, and one just inside the true gap may be missed."], "on_the_method": {"known_error": "Only two deep acceptors' levels were checked, which were 0.06 and 0.13 eV deeper than measured."}}, "run_times": {"this_property": ["Our DFT code, r²SCAN single point (8 atoms, 75 k-points): 4 s on 4 vCPUs (AMD EPYC).", "Our DFT code, HSE06 single point (8 atoms, 75 k-points): 25 s on 16 vCPUs (AMD EPYC).", "Our DFT code, r²SCAN single point with band energies (8 atoms, 5×5×5 k-mesh, bands at 4 k-points): 6 s on 4 vCPUs (AMD EPYC).", "Our DFT code, r²SCAN DFPT Γ-point phonons, permittivity and Born charges with their ground state (8 atoms, 75 k-points, further k-points of its own for the field's response): 23 s on 16 vCPUs (AMD EPYC).", "pydefect, finite-size charge corrections, 14 runs: 2 to 3 s each on 4 vCPUs, summing to 32 s.", "Its runs, timed or not, include those on the perfect crystal, and the semilocal search for the defect's structures."]}}